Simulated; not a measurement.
{"formula": "Rb2Cr2O7", "space_group": "P-1", "property": "refractive index and optical absorption", "method": {"name": "r²SCAN by independent particles, moved to HSE06's gap, without excitons, local fields, phonons or spin–orbit coupling", "program": "dft", "known_error": "In our tests on 54 crystals with direct gaps over 1.2 eV, it missed the refractive index measured below the gap by 3% on average, while Abbe numbers were about a quarter too high, and absorption near the edge was often only half the measured."}, "notes": ["The chromate ion also absorbs light below this gap, by an excitation within the ion, so the gap is no edge of absorption. The onsets and the Abbe number are then too high, and the index too low.", "The onsets share the error of HSE06's gap. We have no test on chromates, and in our tests on 35 oxides of other early transition metals with wide gaps, HSE06 lay 1.0 eV above the measured edge of absorption on average.", "Coordinates of k are in the reciprocal axes of the conventional cell.", "The remaining notes are on the crystal's structure and ground state.", "In a chromate or an alkali metal's vanadate, the gap in r²SCAN can be too wide, as four were by 15 to 23% in our tests."], "values": {"refractive_index_at_long_wavelengths": 1.86, "electronic_permittivity": 3.47, "refractive_index_at_589_nm": 1.92, "refractive_index_at_589_nm_by_polarisation": {"at 35° from c": 1.88, "at 38° from b": 1.93, "at 53° from a": 1.96}, "birefringence_at_long_wavelengths": 0.074, "birefringence_at_589_nm": 0.081, "abbe_number": 19, "onset_of_direct_absorption_at_1_per_μm_eV": 4.28, "onset_above_band_gap_eV": 0.01, "onset_of_direct_absorption_at_10_per_μm_eV": 4.4, "direct_absorption_at_589_nm_per_μm": 0, "efficiency_of_an_ideal_solar_cell_0.5_μm_thick_by_direct_absorption_percent": 0.0}, "measured": ["Measured on Rb2Cr2O7 (phase not stated): refractive index 1.712 (at 589 nm, least principal value).", "Measured on Rb2Cr2O7 (phase not stated): refractive index 1.824 (at 589 nm, greatest principal value).", "Measured on Rb2Cr2O7 (phase not stated): refractive index 1.74 (at 589 nm, middle principal value)."], "structure": {"cell": {"a": 7.634, "b": 7.711, "c": 13.563, "alpha": 82.1, "beta": 87.63, "gamma": 87.13}, "sites": [["Rb", "2i", 0.0595, 0.197, 0.344], ["Rb", "2i", 0.2877, 0.6192, 0.1567], ["Rb", "2i", 0.2733, 0.2889, 0.6368], ["Rb", "2i", 0.386, 0.8789, 0.8614], ["Cr", "2i", 0.1503, 0.1308, 0.09], ["Cr", "2i", 0.2021, 0.7159, 0.415], ["Cr", "2i", 0.2103, 0.3903, 0.8941], ["Cr", "2i", 0.435, 0.7464, 0.6092], ["O", "2i", 0.0121, 0.9541, 0.845], ["O", "2i", 0.0386, 0.8451, 0.4396], ["O", "2i", 0.0731, 0.2689, 0.9842], ["O", "2i", 0.0883, 0.4893, 0.8083], ["O", "2i", 0.1283, 0.5483, 0.3746], ["O", "2i", 0.2554, 0.2467, 0.156], ["O", "2i", 0.2842, 0.9809, 0.0552], ["O", "2i", 0.3124, 0.6434, 0.5267], ["O", "2i", 0.314, 0.5269, 0.9467], ["O", "2i", 0.3323, 0.8159, 0.3326], ["O", "2i", 0.3173, 0.9034, 0.6494], ["O", "2i", 0.3493, 0.2564, 0.8476], ["O", "2i", 0.3886, 0.1822, 0.4465], ["O", "2i", 0.4802, 0.5984, 0.701]], "relaxed_in": "r²SCAN", "starting_structure": "a calculated one from the Materials Project"}, "ground_state": {"method": "r²SCAN", "program": "dft", "energy_above_hull_meV_per_atom": 0, "magnetic_order": "none"}, "notes_on_the_results": {"notes": ["Every transition is moved up by 1.22 eV, which makes the least direct gap 4.28 eV, as in HSE06. That is also its band gap, to within 0.02 eV.", "The transition across r²SCAN's least direct gap, at the zone-boundary point k = (0.5, 0, 0.5), is weak: its Kane energy 2|p|²/m is 0.02 eV, as a mean over polarisations. The first transition at that point whose mean Kane energy is 1 eV or more lies 0.77 eV higher.", "The polarisations' onsets lie close together: their spread, from where one reaches 1 per μm to where all do, is 0.03 eV.", "Up to 11 eV, the mean ε₂, smoothed by 0.1 eV, has 7 peaks, of which the lowest in energy and the most prominent are 5.8 at 5.1 eV, 3.8 at 6.0 eV, 4.5 at 7.0 eV and 4.0 at 8.3 eV."]}, "run_times": {"this_property": ["HSE06 single point with band energies (44 atoms, 8 k-points, bands at 5 k-points): 53 s on 32 vCPUs (Intel Xeon).", "r²SCAN single point with independent-particle optics (44 atoms, 24 k-points, 12-point k-mesh for the optics, 372 bands, k·p interpolation between the k-points): 1.7 min on 16 vCPUs (Intel Xeon).", "r²SCAN single point with independent-particle optics (44 atoms, 24 k-points, 1 k-point for the optics, 116 empty bands): 37 s on 16 vCPUs (AMD EPYC).", "Together these used 66 vCPU-minutes."]}}